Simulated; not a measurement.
{"formula": "CaLa4Mg", "space_group": "P4/mmm", "property": "magnetic moments under pressure", "method": {"name": "r²SCAN, from cells of slightly less and more volume with the shape and atoms relaxed, at 0 K", "program": "dft", "known_error": "In our tests of r²SCAN on three strongly magnetic metals, the net moment's fall with pressure was within 12% of the measured one in two of them, but three times too small in YFe₂, and in 29 crystals whose d ln m/d ln V was 1 or more, another meta-GGA found no magnetic order in half, and typically differed by a factor of two in the rest."}, "caution": "The crystal's structure or ground state is in some doubt; see the notes after the results.", "values": {"log_moment_slope_with_log_volume": 2.2, "hydrostatic_bulk_modulus_GPa": 23.2}, "structure": {"cell": {"a": 3.837, "c": 15.113}, "sites": [["Ca", "1a", 0, 0, 0], ["La", "2g", 0, 0, 0.356], ["La", "2h", 0.5, 0.5, 0.1897], ["Mg", "1d", 0.5, 0.5, 0.5]], "relaxed_in": "r²SCAN", "starting_structure": "a calculated one from the Alexandria database"}, "ground_state": {"method": "r²SCAN", "program": "dft", "energy_above_hull_meV_per_atom": 32, "magnetic_order": "antiferromagnetic"}, "notes_on_the_results": {"notes": ["With 2% less and more volume (steps of 0.02 in ln V), and the shape and atoms relaxed, in the same magnetic order, the pressure changes by +0.47 and −0.45 GPa, which is a bulk modulus of 23.2 GPa. Each 1% of volume changes a by 0.40% and c by 0.19%.", "The integral of the spin density's size, which is 0.44 μB per atom, changes by −4.60% when squeezed and by +4.19% when stretched, so d ln m/d ln V is 2.20.", "The remaining notes are on the crystal's structure and ground state.", "DFT often gives a metal weak moments that the real one lacks, so this one's may not be real.", "In its magnetic order, a distortion shifts atoms by up to 0.01 Å, which is averaged out in the structure that is given."]}, "run_times": {"this_property": ["r²SCAN relaxation in a fixed cell, 9 runs (12 atoms, 200 k-points, spin-polarised): from 63 s (2 steps) to 2.8 min (3 steps) on 16 vCPUs, summing to 16 min."]}}